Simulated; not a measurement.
{"formula": "W3Mo", "space_group": "Fm-3m", "property": "Bader charges", "method": {"name": "r²SCAN, with Bader's analysis of the density", "program": "our DFT code", "known_error": "In our tests on over 100 crystals, our DFT code's and VASP's mean charges of an element differed by 0.01 e in the median, and by about 0.3 e at most, in perchlorates, where our DFT code's match a calculation with all the electrons."}, "notes": ["Sites are numbered by element in the order of the structure's list, and are given only where an element's atoms differ by 0.05 e or more.", "A Bader charge is not an oxidation state: in a salt it's usually smaller, and in an alloy it also counts how the atoms share the space.", "Our own script averages the atoms' charges, and gives any maximum of the density on a bond between two like atoms of a non-metal or metalloid to those atoms.", "Electrons between the atoms, as in an electride, count as an atom's unless the density has a maximum there.", "The values leave out spin–orbit coupling."], "values": {"mean_charges_e": {"W": -0.06, "Mo": 0.17}, "charges_of_unlike_sites_e": {"W1": -0.13, "W2": -0.02}, "mean_basin_volumes_Å3": {"W": 16.2, "Mo": 14.7}}, "structure": {"cell": {"a": 6.329}, "sites": [["W", "4a", 0, 0, 0], ["W", "8c", 0.25, 0.25, 0.25], ["Mo", "4b", 0.5, 0.5, 0.5]], "relaxed_in": "r²SCAN", "starting_structure": "a calculated one from the Open Quantum Materials Database"}, "ground_state": {"method": "r²SCAN", "program": "our DFT code", "energy_above_hull_meV_per_atom": 2, "magnetic_order": "none"}, "run_times": {"this_property": ["Our DFT code, r²SCAN single point with Bader charges (4 atoms, 15×15×15 k-mesh): 9 s on 4 vCPUs (AMD EPYC)."]}}